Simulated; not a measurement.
{"formula": "Ti7Nb3Ga3Sb3", "space_group": "P-62m", "property": "Mössbauer parameters", "of": {"nucleus": "121Sb"}, "method": {"name": "r²SCAN", "program": "dft", "known_error": "In our tests its isomer shifts missed 16 measured ones by 0.5 mm/s on average, and its quadrupole couplings missed 83 measured ones of various elements, three of them Sb's, by 10% in the median."}, "notes": ["The parameters are for atoms at rest. Velocities are for the γ ray of 37.13 keV. The coupling is eQVzz, for the ground level's tabulated quadrupole moment Q of −543 mb (Stone, IAEA, INDC(NDS)-0833, 2021).", "The hyperfine field rests on the calculated magnetic order, leaves out its orbital and dipolar parts, and isn't given as a value. At Sb in Pd₂MnSb it was 15% too large (Phys. Rev. C 13, OSTI 7362589).", "The isomer shift is against InSb, from the density at the nucleus by a straight line that is fitted to the measured shifts of 16 sites. In our tests that line put InSb itself at +0.47 mm/s, and not at zero. How well it ranks similar crystals hasn't been tested.", "Spin–orbit coupling is left out, which can move the gradients at and beside Sb. In our tests it moved some heavy elements' by next to nothing, and Bi's in Bi₂Se₃ by over half.", "The gradients are those of the magnetic state, whose order, uneven filling of the orbitals or slight distortion can give a site a gradient or an asymmetry that the structure's symmetry forbids.", "The remaining notes are on the crystal's structure and ground state.", "r²SCAN can give a metal moments that are too large, or that the real one lacks, and can choose the wrong order."], "caution": "The crystal's structure or ground state is in some doubt; see the notes after the results.", "values": {"sites": {"Sb": {"isomer_shift_mm_per_s": 2.35, "quadrupole_coupling_mm_per_s": 5.57, "Vzz_1e21_V_per_m2": -12.7, "asymmetry": 0.46, "Vzz_axis": "at right angles to c", "contact_hyperfine_field_T": null}}}, "structure": {"cell": {"a": 7.847, "c": 5.287}, "sites": [["Ti", "3f", 0.217, 0, 0], ["Ti", "4h", "1/3", "2/3", 0.2619], ["Nb", "3g", 0.7451, 0, 0.5], ["Ga", "3g", 0.3873, 0, 0.5], ["Sb", "3f", 0.5937, 0, 0]], "relaxed_in": "r²SCAN", "starting_structure": "a calculated one, made by putting other elements into a structure from the Materials Project or the Crystallography Open Database and relaxing it with the learned potential PET-OMat"}, "ground_state": {"method": "r²SCAN", "program": "dft", "energy_above_hull_meV_per_atom": 77, "magnetic_order": "antiferromagnetic", "kind_of_order_is_decided_in_this_method": false}, "notes_on_the_results": {"notes": ["At Sb the calculation gives a contact hyperfine field of size 3.5 T.", "By Löwdin's projections, Sb's valence shell holds 1.44 s and 3.69 p electrons, of which the p orbital along the axis of Vzz holds 1.30 electrons, and the two across it 1.19 each on average. These counts move charge from anions to cations, so they compare only between sites with like neighbours, and to about 0.03 electron. In our tests an imbalance of under 0.2 electron followed the gradient poorly. In a few test crystals an s electron was worth about −19 mm/s of shift, and a p electron +1.", "The remaining notes are on the crystal's structure and ground state.", "The magnetic order is undecided, since the lowest states are too close to rank with confidence."]}, "run_times": {"this_property": ["r²SCAN single point with electric field gradients, 2 runs (32 atoms, spin-polarised): 73 s (108 k-points) and 1.7 min (245 k-points) on 16 vCPUs (AMD EPYC).", "r²SCAN single point (32 atoms, 245 k-points, spin-polarised): 2.1 min on 16 vCPUs (AMD EPYC).", "Together these used 81 vCPU-minutes."]}}